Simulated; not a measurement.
{"formula": "MnFeAlS4", "space_group": "P4_122", "property": "band gap and magnetic moments under pressure", "method": {"name": "r²SCAN, from cells of slightly less and more volume with the shape and atoms relaxed, at 0 K", "program": "dft", "known_error": "In our tests of r²SCAN on nine mostly stiff crystals without moments, the gap's dE/d ln V was on average 1.0 eV from the measured one and its dE/dP 7 meV per GPa, though a soft crystal's error per GPa can be many times that, and those tests say nothing of a magnet's slopes."}, "notes": ["The remaining notes are on the crystal's structure and ground state.", "r²SCAN's large moments can open a gap in a chalcogenide or pnictide of Fe, Co or Ni that is really a metal, as FeSe is, though a real gap may also be over twice as wide.", "r²SCAN can choose the wrong magnetic order, or give one to a crystal that really has none."], "values": {"gap_slope_with_pressure_meV_per_GPa": null, "gap_slope_with_log_volume_eV": null, "least_direct_gap_slope_with_log_volume_eV": null, "log_moment_slope_with_log_volume": 0.4, "hydrostatic_bulk_modulus_GPa": 81.2}, "structure": {"cell": {"a": 7.162, "c": 10.089}, "sites": [["Mn", "4c", 0.2527, 0.2527, 0.375], ["Fe", "4a", 0, 0.2439, 0], ["Al", "4b", 0.5, 0.2495, 0], ["S", "8d", 0.0167, 0.2537, 0.7563], ["S", "8d", 0.2522, 0.4793, 0.9887]], "relaxed_in": "r²SCAN", "starting_structure": "a calculated one from the Open Quantum Materials Database"}, "ground_state": {"method": "r²SCAN", "program": "dft", "energy_above_hull_meV_per_atom": 35, "band_gap_eV": 0.06, "magnetic_order": "ferrimagnetic"}, "notes_on_the_results": {"notes": ["With 1% less and more volume (steps of 0.01 in ln V), and the shape and atoms relaxed, in the same magnetic order, the pressure changes by +0.83 and −0.80 GPa, which is a bulk modulus of 81.2 GPa. Each 1% of volume changes a by 0.34% and c by 0.33%.", "The r²SCAN gap falls under 0.05 eV, which counts as none, when squeezed, so no slope is given. From the squeezed cell to the stretched one, the conduction bands begin 0.032, 0.065 and 0.097 eV above the top of the valence bands.", "The integral of the spin density's size, which is 1.28 μB per atom, changes by −0.41% when squeezed and by +0.40% when stretched, so d ln m/d ln V is 0.40."]}, "run_times": {"this_property": ["r²SCAN relaxation in a fixed cell, 5 runs (28 atoms, 245 k-points, spin-polarised): from 26 s (1 step) to 3.3 min (4 steps) on 16 vCPUs, summing to 9.3 min.", "r²SCAN single point with band energies, 3 runs (28 atoms, 245 k-points, bands at 66 k-points, spin-polarised): 82 s to 1.7 min each on 16 vCPUs (Intel Xeon), summing to 4.6 min.", "Together these used 3.7 vCPU-hours."]}}